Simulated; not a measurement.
{"formula": "Na5CuF8", "space_group": "Cmmm", "property": "Bader charges", "method": {"name": "r²SCAN, with Bader's analysis of the density", "program": "our DFT code", "known_error": "In our tests on over 100 crystals, our DFT code's and VASP's mean charges of an element differed by 0.01 e in the median, and by about 0.3 e at most, in perchlorates, where our DFT code's match a calculation with all the electrons."}, "notes": ["Sites are numbered by element in the order of the structure's list, and are given only where an element's atoms differ by 0.05 e or more.", "A Bader charge is not an oxidation state: in a salt it's usually smaller, and in an alloy it also counts how the atoms share the space.", "Our own script averages the atoms' charges, and gives any maximum of the density on a bond between two like atoms of a non-metal or metalloid to those atoms.", "The remaining notes are on the crystal's structure and ground state.", "r²SCAN can choose the wrong magnetic order, or give one to a crystal that really has none."], "caution": "The crystal's structure or ground state is in some doubt; see the notes after the results.", "structure": {"cell": {"a": 6.486, "b": 9.132, "c": 6.491}, "sites": [["Na", "2a", 0, 0, 0], ["Na", "8m", 0.25, 0.25, 0.2429], ["Cu", "2d", 0, 0, 0.5], ["F", "4i", 0, 0.2393, 0], ["F", "4j", 0, 0.2091, 0.5], ["F", "8o", 0.2022, 0, 0.2902]], "relaxed_in": "r²SCAN", "starting_structure": "a calculated one, made by putting other elements into a structure from the Materials Project or the Crystallography Open Database and relaxing it with the learned potential PET-OMat"}, "values": {"mean_charges_e": {"Na": 0.9, "Cu": 1.72, "F": -0.78}, "charges_of_unlike_sites_e": {"F1": -0.89, "F2": -0.75, "F3": -0.74}, "mean_basin_volumes_Å3": {"Na": 8.2, "Cu": 7.0, "F": 16.7}}, "ground_state": {"method": "r²SCAN", "program": "our DFT code", "energy_above_hull_meV_per_atom": 31, "magnetic_order": "ferromagnetic", "kind_of_order_is_decided_in_this_method": false}, "notes_on_the_results": {"notes": ["The basins leave out 6% of the cell, where the density is under 0.001 electrons per bohr³.", "The remaining notes are on the crystal's structure and ground state.", "Learned potentials relaxed some other structures of this formula and put them higher, and DFT didn't calculate them, so one may still be lower.", "The magnetic order is undecided, since the lowest states are too close to rank with confidence.", "Without a U, the gap in r²SCAN of a compound with moments on an open d shell can be several times too narrow."]}, "run_times": {"this_property": ["Our DFT code, r²SCAN single point with Bader charges (14 atoms, 192 k-points, spin-polarised): 12 s on 16 vCPUs (AMD EPYC)."]}}